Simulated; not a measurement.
{"formula": "SiC", "crystal": "3C-SiC", "space_group": "F-43m", "property": "how much a point defect lowers the lattice thermal conductivity", "of": {"defect": "Ir on Si's site", "site": "4a (0, 0, 0)", "charge": 1, "unpaired_electrons": 0, "guest's_distance_from_that_site_in_r²SCAN_Å": 0.0, "masses_amu": {"Ir": 192.2, "Si": 28.1}, "1e20_per_cm3_as_percent_of_the_atoms": 0.1}, "series": ["Defects on Si's site in 3C-SiC, at a charge of +1, as scatterers of heat", "Ir on Si's site in 3C-SiC, at each charge, as a scatterer of heat", "Ir on Si's site in different crystals, at a charge of +1, as a scatterer of heat"], "method": {"programs": "VASP 6.6.1 for the forces, phono3py 4.13 for three-phonon scattering and the Boltzmann equation, FourPhonon 1.3 for four-phonon scattering, and our own scripts for the sum over the three lowest branches, isotope scattering (by Tamura's formula), relaxations, force constants and T-matrix", "steps": ["The defect's spin and starting structure were taken from a separate search of ours in VASP, among several structures. By that search's energies in r²SCAN, set against HSE06's band edges, this is its stable charge for Fermi levels from 0.02 to 2 eV above the valence-band top, in a gap of 2.23 eV.", "It was relaxed in r²SCAN in supercells of 64 and 216 sites, and from r²SCAN's structure in HSE06 and in PBEsol in 64, each at that method's own lattice constants, in a uniform background charge. Since one k-point can distort a defect in the small supercell, r²SCAN relaxed it there with 4 symmetric ones, and the force that one alone then leaves was taken out of the other two methods' relaxations. Its distances and stretching constants are given for the large supercell in r²SCAN, and for the small one in the other two.", "In each of those, force constants were calculated for the guest and its first neighbours, and for any far-moved or spin-bearing atoms and their neighbours, by moves of ±0.02 Å, with symmetry used for equivalent atoms. In r²SCAN's small supercell that was done for the nearest 17 atoms, out to about the second neighbours, and every method takes the outer ones' part from there. HSE06 and PBEsol take the change from the small supercell to the large one from r²SCAN. Further out, to about 8 Å, the change in the force constants comes from the defect's strain and the pure crystal's third-order constants.", "Each phonon's rate of scattering is the T-matrix's, which holds to all orders for one defect in an endless crystal (after Mingo and others, 2010). It's averaged over the defect's orientations, multiplied by the concentration, and added to the phonon's other rates. A rate that is given for a frequency is a weighted mean over the phonons within about 12% of it, each scaled to it as the fourth power (or within about 20% and as the square, for the pure crystal's). So near a sharp resonance it can be far from the rate at that very frequency. Mass and bonds interfere, so their separate parts don't add up to the whole. A resonance here is a frequency at which one scattering channel's phase shift rises through an odd multiple of π/2, where that channel scatters as strongly as it can. It may be sharp or very broad, and is counted only if the shift goes on by at least 0.1π before it falls back. The shifts are found with the crystal's spectrum smoothed over about 0.2% of its highest frequency, so a resonance that needs a sharper feature of that spectrum, such as a flat band's edge, isn't counted. In 200 tests on coarser grids of frequencies and wavevectors, 96% gave the same result within 3%. In the others the lowest resonance moved by up to 60%, or was found on only one grid.", "The pure crystal was relaxed in each method, at 0 K and with no thermal expansion. HSE06's was relaxed in r²SCAN with the hybrid's change in the forces and stress added, as found in a supercell of 64 atoms.", "Its harmonic force constants come from moving each atom by ±0.02 Å, in r²SCAN in a supercell of 216 atoms. HSE06's and PBEsol's are those, plus the method's own difference from r²SCAN in 64 atoms. Each supercell has one k-point, away from Γ, and a cutoff of 420 eV. The dipoles' long-range part has VASP's Born charges in PBEsol, and the electronic permittivity in r²SCAN from our DFT code. It's multiplied by 1.02 in HSE06 and 0.92 in PBEsol, as fitted to their distant force constants.", "Its third- and fourth-order constants were fitted to the forces in small, randomly shaken supercells, in r²SCAN and in PBEsol. HSE06 has no fit of its own. It takes r²SCAN's, with the third order multiplied by 1.02, the ratio of the two methods' cubic forces in one shaken supercell.", "The conductivity is the lattice's alone, with three-phonon, four-phonon and natural isotope scattering, and is a mean over directions unless one is named. Relaxation times were summed over a mesh of 29,791 wavevectors, except in the three lowest branches, which our own script summed over 6,000 distinct ones that crowd towards Γ. There the three- and four-phonon rates are interpolated, with the three-phonon ones near Γ calculated on meshes two and four times as fine. For longer waves than were calculated, both are taken to fall as the square of the frequency. What the full solution of the Boltzmann equation adds to the relaxation times' result was taken from a mesh of 9,261 wavevectors, and the tunnelling between branches was added."], "known_error": "This method missed our pass mark against measurements at 300 K. For 11 impurities that give few free carriers, r²SCAN's added thermal resistivity is typically off by a factor of 1.6, either way, where the mark was 1.5. The worst three are off by 2.5 to 3, and the conductivity itself typically by 22%. Of 21 pairs of their samples that differ clearly, 15 are in the right order. A twelfth impurity gave no result. It's much worse for dopants that give free carriers. For five in Si, 3C-SiC and GaN, the measured added resistivity is typically four times r²SCAN's, and can be far more, probably because the carriers' own scattering is left out. So these values aren't those of a crystal with that many free carriers. The change in the force constants is cut off beyond the nearest atoms, in every method alike. Against r²SCAN's own forces for a frozen sound wave, on ten dopants, that put the bonds' part of the scattering off by about 10% in the middle of the acoustic band, and by a typical factor of 1.5 (2.7 at worst) at the lowest frequencies tested, either way. Against published calculations of 12 defects, r²SCAN's added resistivity is within 40% for nine. For three shallow dopants it's about two to four times smaller than theirs, which we haven't explained."}, "results": {"r²SCAN": {"mean_conductivity_at_300_K_without_free_carriers_W_per_m_K": {"pure": 477, "1e17 per cm³": 472, "1e18 per cm³": 443, "1e19 per cm³": 345, "1e20 per cm³": 156, "1e21 per cm³": 35.5}, "defects_per_cm3_that_lower_it_by": {"a tenth": 1.7e+18, "half": 3.8e+19}, "with_1e20_defects_per_cm3": {"fall_at_300_K_percent": 67, "added_thermal_resistivity_at_300_K_m_K_per_kW": 4.3, "conductivity_at_300_K_with_part_of_the_scattering_W_per_m_K": {"the change of mass alone": 155, "the change of the bonds alone": 342}, "other_conductivities_W_per_m_K": {"at 200 K": {"pure": 921, "with_defects": 186}, "at 400 K": {"pure": 317, "with_defects": 133}, "at 600 K": {"pure": 190, "with_defects": 101}, "with boundaries that limit free paths to 20 nm, at 300 K": {"pure": 37.9, "with_defects": 30.6}, "with boundaries that limit free paths to 100 nm, at 300 K": {"pure": 115, "with_defects": 67.7}, "with boundaries that limit free paths to 1000 nm, at 300 K": {"pure": 282, "with_defects": 105}}, "below_which_half_of_the_heat_is_carried_by_relaxation_times_at_300_K": {"frequency_THz": {"pure": 5.7}, "free_path_nm": {"pure": 470}}, "mean_scattering_rates_of_phonons_at_300_K_per_ns": {"2 THz": {"by_the_defects": 4.8, "by_their_mass_alone": 3.7, "by_their_bonds_alone": 0.029, "in_the_pure_crystal": 1.9}, "3 THz": {"by_the_defects": 170, "by_their_mass_alone": 48, "by_their_bonds_alone": 0.17, "in_the_pure_crystal": 9.2}, "4 THz": {"by_the_defects": 450, "by_their_mass_alone": 740, "by_their_bonds_alone": 0.62, "in_the_pure_crystal": 8.1}, "6 THz": {"by_the_defects": 63, "by_their_mass_alone": 130, "by_their_bonds_alone": 5.7, "in_the_pure_crystal": 25}, "8 THz": {"by_the_defects": 64, "by_their_mass_alone": 65, "by_their_bonds_alone": 91, "in_the_pure_crystal": 28}, "12 THz": {"by_the_defects": 79, "by_their_mass_alone": 63, "by_their_bonds_alone": 47, "in_the_pure_crystal": 100}}}, "lowest_resonance": {"frequency_THz": 3.5}, "the_guest's_neighbours": [{"to": "4 C", "distance_Å": 1.99, "stretching_constant_eV_per_Å2": 11.4}], "Si's_neighbours_in_the_pure_crystal": [{"to": "4 C", "distance_Å": 1.89, "stretching_constant_eV_per_Å2": 10.0}], "principal_stiffnesses_against_moving_that_atom_alone_eV_per_Å2": {"Ir": [23.2, 23.2, 23.2], "Si in the pure crystal": [26.3, 26.3, 26.3]}}, "HSE06": {"mean_conductivity_at_300_K_without_free_carriers_W_per_m_K": {"pure": 517, "1e17 per cm³": 511, "1e18 per cm³": 479, "1e19 per cm³": 368, "1e20 per cm³": 162, "1e21 per cm³": 36.5}, "defects_per_cm3_that_lower_it_by": {"a tenth": 1.6e+18, "half": 3.5e+19}, "with_1e20_defects_per_cm3": {"fall_at_300_K_percent": 69, "added_thermal_resistivity_at_300_K_m_K_per_kW": 4.3, "conductivity_at_300_K_with_part_of_the_scattering_W_per_m_K": {"the change of mass alone": 161, "the change of the bonds alone": 366}, "other_conductivities_W_per_m_K": {"at 200 K": {"pure": 986, "with_defects": 191}, "at 400 K": {"pure": 344, "with_defects": 138}, "at 600 K": {"pure": 207, "with_defects": 107}, "with boundaries that limit free paths to 20 nm, at 300 K": {"pure": 39.1, "with_defects": 31.4}, "with boundaries that limit free paths to 100 nm, at 300 K": {"pure": 121, "with_defects": 70.3}, "with boundaries that limit free paths to 1000 nm, at 300 K": {"pure": 305, "with_defects": 110}}, "below_which_half_of_the_heat_is_carried_by_relaxation_times_at_300_K": {"frequency_THz": {"pure": 5.8}, "free_path_nm": {"pure": 510}}, "mean_scattering_rates_of_phonons_at_300_K_per_ns": {"2 THz": {"by_the_defects": 4.8, "by_their_mass_alone": 3.7, "by_their_bonds_alone": 0.029, "in_the_pure_crystal": 1.9}, "3 THz": {"by_the_defects": 170, "by_their_mass_alone": 48, "by_their_bonds_alone": 0.17, "in_the_pure_crystal": 8.5}, "4 THz": {"by_the_defects": 440, "by_their_mass_alone": 720, "by_their_bonds_alone": 0.62, "in_the_pure_crystal": 7.4}, "6 THz": {"by_the_defects": 63, "by_their_mass_alone": 130, "by_their_bonds_alone": 6.0, "in_the_pure_crystal": 22}, "8 THz": {"by_the_defects": 67, "by_their_mass_alone": 66, "by_their_bonds_alone": 97, "in_the_pure_crystal": 28}, "12 THz": {"by_the_defects": 79, "by_their_mass_alone": 64, "by_their_bonds_alone": 46, "in_the_pure_crystal": 91}}}, "lowest_resonance": {"frequency_THz": 3.5}, "the_guest's_neighbours": [{"to": "4 C", "distance_Å": 1.97, "stretching_constant_eV_per_Å2": 12.5}], "Si's_neighbours_in_the_pure_crystal": [{"to": "4 C", "distance_Å": 1.88, "stretching_constant_eV_per_Å2": 10.5}], "principal_stiffnesses_against_moving_that_atom_alone_eV_per_Å2": {"Ir": [24.4, 24.4, 24.4], "Si in the pure crystal": [27.0, 27.0, 27.0]}}, "PBEsol": {"mean_conductivity_at_300_K_without_free_carriers_W_per_m_K": {"pure": 463, "1e17 per cm³": 458, "1e18 per cm³": 430, "1e19 per cm³": 333, "1e20 per cm³": 148, "1e21 per cm³": 33.8}, "defects_per_cm3_that_lower_it_by": {"a tenth": 1.7e+18, "half": 3.7e+19}, "with_1e20_defects_per_cm3": {"fall_at_300_K_percent": 68, "added_thermal_resistivity_at_300_K_m_K_per_kW": 4.6, "conductivity_at_300_K_with_part_of_the_scattering_W_per_m_K": {"the change of mass alone": 148, "the change of the bonds alone": 322}, "other_conductivities_W_per_m_K": {"at 200 K": {"pure": 892, "with_defects": 178}, "at 400 K": {"pure": 306, "with_defects": 125}, "at 600 K": {"pure": 182, "with_defects": 95.5}, "with boundaries that limit free paths to 20 nm, at 300 K": {"pure": 37.5, "with_defects": 29.9}, "with boundaries that limit free paths to 100 nm, at 300 K": {"pure": 113, "with_defects": 65.8}, "with boundaries that limit free paths to 1000 nm, at 300 K": {"pure": 279, "with_defects": 102}}, "below_which_half_of_the_heat_is_carried_by_relaxation_times_at_300_K": {"frequency_THz": {"pure": 5.5}, "free_path_nm": {"pure": 510}}, "mean_scattering_rates_of_phonons_at_300_K_per_ns": {"2 THz": {"by_the_defects": 6.3, "by_their_mass_alone": 4.4, "by_their_bonds_alone": 0.037, "in_the_pure_crystal": 2.6}, "3 THz": {"by_the_defects": 430, "by_their_mass_alone": 68, "by_their_bonds_alone": 0.22, "in_the_pure_crystal": 8.7}, "4 THz": {"by_the_defects": 210, "by_their_mass_alone": 780, "by_their_bonds_alone": 0.85, "in_the_pure_crystal": 7.2}, "6 THz": {"by_the_defects": 55, "by_their_mass_alone": 110, "by_their_bonds_alone": 10, "in_the_pure_crystal": 25}, "8 THz": {"by_the_defects": 78, "by_their_mass_alone": 64, "by_their_bonds_alone": 110, "in_the_pure_crystal": 32}, "12 THz": {"by_the_defects": 90, "by_their_mass_alone": 69, "by_their_bonds_alone": 51, "in_the_pure_crystal": 100}}}, "lowest_resonance": {"frequency_THz": 3.3}, "the_guest's_neighbours": [{"to": "4 C", "distance_Å": 1.97, "stretching_constant_eV_per_Å2": 12.0}], "Si's_neighbours_in_the_pure_crystal": [{"to": "4 C", "distance_Å": 1.89, "stretching_constant_eV_per_Å2": 10.1}], "principal_stiffnesses_against_moving_that_atom_alone_eV_per_Å2": {"Ir": [22.6, 22.6, 22.6], "Si in the pure crystal": [25.2, 25.2, 25.2]}}}, "agreement": "At 300 K, 1e20 of these defects per cm³ lower the mean conductivity by 67% in r²SCAN, 69% in HSE06 and 68% in PBEsol. So the methods agree closely on the added resistivity, whose largest value is 1.08 times the smallest. Beside that of the Si that it replaces, the guest's mean stiffness is 12% lower in r²SCAN, 10% lower in HSE06 and 10% lower in PBEsol. In every method the change of mass alone scatters more than that of the bonds. The lowest resonance is at 3.5 THz in r²SCAN, 3.5 THz in HSE06 and 3.3 THz in PBEsol.", "structure": {"host": {"cell_in_Å": {"r²SCAN": {"a": 4.354}, "HSE06": {"a": 4.344}, "PBEsol": {"a": 4.358}}, "sites_in_r²SCAN": [["Si", "4a", 0.0, 0.0, 0.0], ["C", "4c", 0.25, 0.25, 0.25]], "starting_structure": "a measured one from the Crystallography Open Database"}, "the_guest's_place_in_r²SCAN_as_fractions_of_the_cell": [0.0, 0.0, 0.0], "nearby_atoms_in_r²SCAN_in_Å_from_the_guest_with_x_along_a_and_y_in_the_plane_of_a_and_b": [["Ir", 0.0, 0.0, 0.0], ["C", 1.15, 1.15, 1.15], ["C", -1.15, -1.15, 1.15], ["C", -1.15, 1.15, -1.15], ["C", 1.15, -1.15, -1.15], ["Si", 2.21, 2.21, -0.02], ["Si", -2.21, -2.21, -0.02], ["Si", -2.21, -0.02, -2.21], ["Si", 0.02, 2.21, -2.21], ["Si", 2.21, -0.02, 2.21], ["Si", 0.02, -2.21, 2.21], ["Si", 2.21, -2.21, 0.02], ["Si", -0.02, -2.21, -2.21], ["Si", 2.21, 0.02, -2.21], ["Si", -2.21, 2.21, 0.02], ["Si", -2.21, 0.02, 2.21], ["Si", -0.02, 2.21, 2.21]]}, "notes": {"on all the methods": ["These values are for this defect alone, spread at random, with no clusters or precipitates. The higher concentrations may be far more than the crystal can dissolve.", "A charged defect comes with free carriers or with other defects that balance its charge, and their own scattering is left out, as is any heat that carriers conduct. For a shallow dopant, the free carriers can scatter more than the dopant does.", "The charge's pull on the ions is included only within the supercell. In 16 tests in r²SCAN, carrying it on to 11 Å by Coulomb's law typically raised the added resistivity by about 10% (from −4 to +21%), so it's probably a little low here, unless other charges screen that pull. The rates at the lowest frequencies typically rose by half, and at most nearly threefold, while some others fell. In 56 more tests it moved the lowest resonance by over 10% in about a tenth, and at most by a factor of two.", "Spin–orbit coupling is left out.", "In r²SCAN, the added resistivity at 1e20 per cm³ changes by 7.4% without the finest mesh of wavevectors, by relaxation times, and by 2.4% if the second neighbours' own force constants come from the strain alone.", "In the small supercell, one k-point leaves a force of up to 0.21 eV/Å in r²SCAN on the structure that was relaxed with several. So the defect feels its periodic images strongly there, and the other methods' differences from r²SCAN are less sure.", "The pure crystal's own force constants and scattering rates were calculated once beforehand, in 93 core-hours, which the runs below leave out.", "VASP prints its BRMIX warning once in a charged cell's first, rough run, since that starts from neutral atoms' density. That one is harmless."]}, "run_times": ["r²SCAN relaxation in VASP, 2 runs (64 to 216 atoms): 187 to 467 s each on 32 vCPUs (AMD EPYC).", "r²SCAN relaxation in VASP (64 atoms): 57 s on 16 vCPUs (AMD EPYC).", "r²SCAN force constants in VASP (64 atoms): 496 s on 16 vCPUs (Intel Xeon).", "the change in the force constants, and the supercell's stability, 4 runs: 1 to 2 s each on 4 vCPUs (AMD EPYC, Intel Xeon).", "r²SCAN force constants in VASP, 2 runs (216 atoms): 950 to 980 s each on 32 vCPUs (AMD EPYC, Intel Xeon).", "the T-matrix, and the Boltzmann equation in phono3py, 3 runs: 353 to 450 s each on 16 vCPUs (AMD EPYC).", "the scattering's phase shifts, for any resonances, 3 runs: 75 to 87 s each on 16 vCPUs (Intel Xeon).", "HSE06 relaxation in VASP (64 atoms): 224 s on 16 vCPUs (AMD EPYC).", "HSE06 force constants in VASP (64 atoms): 730 s on 16 vCPUs (AMD EPYC).", "PBEsol relaxation in VASP (64 atoms): 40 s on 16 vCPUs (AMD EPYC).", "PBEsol force constants in VASP (64 atoms): 147 s on 16 vCPUs (AMD EPYC)."]}